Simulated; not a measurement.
{"formula": "Li2Ta3N5", "space_group": "C2/m", "property": "orbital make-up of the electronic states", "method": {"name": "r²SCAN, with Löwdin's projections of the states", "program": "our DFT code", "known_error": "In our tests on 61 crystals, our DFT code and VASP agreed within 0.05 eV on a centre and 1 point on a share nine times in ten, but another choice of orbitals often changes a share by 10 to 60% of itself, and typically moves a centre by 0.1 eV, or by 0.3 for an early metal's d and 0.7 for a metal's p."}, "notes": ["Our DFT code projects the states on free atoms' orbitals, made orthogonal by Löwdin's method, and our own script averages over energy, so counts and shares are approximate.", "A shell's centre is the mean energy of the middle 80% of its filled states, over all its element's atoms, and its marks are the means around their 10% and 90% points. Its count includes its share of the bonds, so a formally empty shell has one too.", "What a shell has below the lowest energy that is counted, as in the 2s bands of N, O and F, is left out, so its count can be short.", "Energies are from the Fermi level, and states are counted down to −12 eV. A shell may have gaps between its marks, so its centre is a mean and needn't be a level. Weight in a distant band can pull a mark far out, and the centre too.", "Densities of states are of both spins, and are converged to about 5%, except beside narrow peaks and in dips. Those at the Fermi level are averaged over about 0.1 eV, so beside a steep edge they take in its tail.", "The rest of the states lies in shells that aren't named, such as most elements' outer s, or in no orbital, as between the atoms. Most metals' empty p shells aren't projected on, so their neighbours' counts and shares take in part of that weight.", "These states are calculated without spin–orbit coupling, which would split Ta 5d."], "structure": {"cell": {"a": 9.818, "b": 4.194, "c": 9.634, "beta": 91.06}, "sites": [["Li", "4i", 0.0429, 0, 0.3465], ["Li", "4i", 0.1481, 0, 0.0474], ["Ta", "4i", 0.263, 0, 0.755], ["Ta", "4i", 0.358, 0, 0.4528], ["Ta", "4i", 0.4451, 0, 0.144], ["N", "4i", 0.0693, 0, 0.8439], ["N", "4i", 0.1546, 0, 0.5492], ["N", "4i", 0.2501, 0, 0.2492], ["N", "4i", 0.3622, 0, 0.9461], ["N", "4i", 0.4539, 0, 0.6541]], "relaxed_in": "r²SCAN", "starting_structure": "a calculated one from the Materials Project"}, "values": {"filled_shells": {"Ta 5d": {"electrons_per_atom": 2.9, "centre_eV": -5.19, "lower_mark_eV": -7.4, "upper_mark_eV": -1.0}, "N 2p": {"electrons_per_atom": 4.3, "centre_eV": -4.95, "lower_mark_eV": -7.2, "upper_mark_eV": -2.6}}, "states_at_the_fermi_level_per_eV_per_atom": 0.15, "mean_states_per_eV_per_atom_in_ranges_from_the_fermi_level": {"−1.5 to 0 eV": 0.13, "−0.3 to 0 eV": 0.14, "0 to 0.3 eV": 0.18, "0 to 1.5 eV": 0.25}, "shares_at_the_fermi_level_percent": {"Ta 5d": 71, "N 2p": 26, "the rest": 4}, "states_at_the_fermi_level_per_eV_per_atom_of_its_element": {"Ta 5d": 0.35, "N 2p": 0.077}}, "ground_state": {"method": "r²SCAN", "program": "our DFT code", "energy_above_hull_meV_per_atom": 20, "magnetic_order": "none"}, "notes_on_the_results": {"notes": ["Within 1.5 eV of the Fermi level the density of states, per eV and atom and averaged over about 0.1 eV, is highest (0.34) at the upper end of that range. Within 1.5 eV of the Fermi level it is lowest (0.037) at the lower end of that range."]}, "run_times": {"this_property": ["Our DFT code, r²SCAN single point with density of states (20 atoms, 324 k-points, 2,023-point k-mesh for the density of states): 51 s on 16 vCPUs (AMD EPYC)."]}}